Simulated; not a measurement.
{"material": "amorphous Si₇₃Zr₂₀Ca₇ oxynitride with 42% N", "nominal_atomic_percent": {"Ca": 2.7, "N": 25.82, "O": 35.65, "Si": 28.13, "Zr": 7.71}, "how_its_cells_were_made": "The learned potential PET-MAD-S 1.6 cooled 6 melts of about 101 atoms (starting temperature 3600 to 4200 K) at 78 to 93 K/ps, with its pressure corrected to DFT's, to 45% of their starting temperature, and then to 300 K in a few ps. VASP, in r²SCAN+rVV10 without spin, then relaxed each glass's atoms and volume at 0 K. Springs kept the hot anions from pairing. So fast a quench leaves more disorder than a real glass has, and the composition may really crystallise or unmix.", "cells": 6, "density": {"method": "The volume that VASP's r²SCAN+rVV10 gave after the learned potential's quench.", "known_error": "It was 4% from the measured density (root mean square) in 45 oxide glasses and dense films.", "g_per_cm3": 3.31}, "thermal_conductivity": {"method": "Calculated by the harmonic theory of Allen and Feldman, in r²SCAN+rVV10 without spin, by our plane-wave PAW DFT code. That relaxed each cell's atoms again at its volume, to 0.003 eV/Å, and found its force constants by perturbation theory, at 500 eV and Γ. They were interpolated to 4×4×4 wavevectors, with the long-ranged forces of the Born charges. A mode's diffusivity sums its couplings to the others by the heat flux, and we gave that sum's delta function a Gaussian's standard deviation of 1.5 meV, which is four spacings of the lower half of the modes. The modes have Bose–Einstein statistics, and the structure is frozen at every temperature. Anharmonicity, the long free paths of sound waves, any electrons' heat and a film's interfaces are left out.", "known_error": "It usually reads low, and it failed its check on films. For about 55 bulk oxide glasses at room temperature, it gave a median 0.8 of the measured value, and 0.65 to 1.1 for eight in ten. About a quarter of those were measured as diffusivities, which we multiplied by our own heat capacities. For 19 oxide and nitride films the median was 0.8 too, but that range was 0.5 to 1.6, and it predicted the changes between one laboratory's films no better than assuming none. In–Zn and In–Ga–Zn oxides read 0.45 to 0.75, and no oxide of Hf or Zr could be checked. Other temperatures are nearly unchecked, and the cold values can be much lower still, as Si₃N₄'s was at 100 K.", "numerical_tests": "In tests on three to fourteen oxide cells each, other k-points, a higher cutoff or HSE06 moved the value at 300 K by under 2%. Twice the atoms moved Al₂O₃'s by 2%, and SiO₂'s by −1 ± 8%. VASP's force constants, with our own sum, agreed within 3% in two cells.", "at_300_k_w_per_m_k": 0.863, "its_standard_error_over_the_cells": 0.02, "by_cell_at_300_k_w_per_m_k": {"1": 0.809, "2": 0.908, "3": 0.951, "4": 0.885, "5": 0.833, "6": 0.794}, "thermal_diffusivity_at_300_k_mm2_per_s": 0.429, "by_temperature_w_per_m_k": {"100 K": 0.389, "150 K": 0.565, "200 K": 0.694, "250 K": 0.79, "300 K": 0.863, "400 K": 0.964, "500 K": 1.03, "600 K": 1.07}}, "minimum_thermal_conductivity": {"method": "Cahill and Pohl's formula, for comparison, with the speeds of sound from Voigt's averages of VASP's r²SCAN+rVV10 elastic constants. For those a learned potential proposed how the ions follow a strain.", "known_error": "For about 75 oxides and nitrides, the value at 300 K was a median 1.0 times the measured one, and 0.7 to 1.6 for eight in ten. Such cells' Young's moduli average about a fifth under the measured ones, so the speeds are probably a tenth low.", "longitudinal_and_transverse_speeds_km_per_s": [6.84, 3.84], "at_300_k_w_per_m_k": 1.2, "at_high_temperature_w_per_m_k": 1.5}, "thermodynamics": {"method": "Our harmonic sums over the same r²SCAN+rVV10 modes of our DFT code, at constant volume.", "known_error": "They weren't checked against measurements. They leave out anharmonicity, expansion, the glass transition and the configurational entropy.", "heat_capacity_j_per_g_k": {"100 K": 0.205, "150 K": 0.333, "200 K": 0.442, "250 K": 0.534, "300 K": 0.609, "400 K": 0.72, "500 K": 0.792, "600 K": 0.84}, "vibrational_entropy_at_300_k_j_per_k_and_mole_of_atoms": 14.0, "zero_point_energy_mev_per_atom": 97.1}, "vibrations": {"method": "Our sums over the same harmonic r²SCAN+rVV10 modes and Allen–Feldman diffusivities of our DFT code, with the cells pooled. A participation ratio is 1 where all atoms share a mode's energy equally.", "known_error": "They weren't checked against measurements. In four cells of various glasses, VASP's wavenumbers agreed within about 5 cm⁻¹ (root mean square). So small a cell describes the lowest band poorly, and overstates a localised mode's participation ratio.", "columns": ["per cent of the modes", "their mean diffusivity in mm²/s", "per cent of the conductivity at 300 K", "their mean participation ratio at Γ", "per cent of the infrared intensity at Γ, by the Born charges of every cell"], "by_wavenumber_per_cm": {"0 to 100": [4.3, 0.868, 13.8, 0.23, 0.4], "100 to 200": [12.4, 0.569, 25.5, 0.33, 2.0], "200 to 300": [13.6, 0.472, 21.6, 0.42, 3.5], "300 to 400": [13.0, 0.396, 15.5, 0.46, 5.3], "400 to 500": [11.2, 0.331, 9.7, 0.43, 8.9], "500 to 600": [8.5, 0.28, 5.2, 0.35, 7.8], "600 to 700": [6.6, 0.234, 2.7, 0.29, 7.6], "700 to 800": [7.2, 0.202, 2.1, 0.25, 11.4], "800 to 900": [6.7, 0.195, 1.4, 0.2, 17.3], "900 to 1000": [6.9, 0.239, 1.4, 0.18, 18.4], "1000 to 1100": [5.7, 0.242, 0.9, 0.15, 10.4], "1100 to 1200": [3.2, 0.168, 0.3, 0.07, 5.7], "1200 to 1300": [0.5, 0.058, 0.0, 0.03, 1.0], "1300 to 1400": [0.1, 0.021, 0.0, 0.02, 0.3]}}, "dielectric_response": {"method": "Perturbation theory in r²SCAN+rVV10 by our DFT code, on a shifted 2×2×2 mesh, with the ions' part from the harmonic modes at Γ. One soft mode can dominate that part in a cell, so these are medians over every cell.", "known_error": "These weren't themselves checked against measurements. In 356 oxide cells both constants were a median 2% above those of a method in VASP, whose static constant erred by about 25% against measured oxides. That one was 1.6 to 1.8 times too high for five of nine films with much La or Zr, and only 0.4 to 0.6 of the four highest measured constants, those of Nb₂O₅, SrTa₂O₆, LaLuO₃ and a bismuth borate.", "electronic_dielectric_constant": 3.54, "static_dielectric_constant": 10.1, "mean_born_charges_e": {"Ca": 2.55, "N": -2.37, "O": -2.03, "Si": 3.27, "Zr": 4.51}}, "run_times": ["r²SCAN+rVV10 relaxation, perturbation theory with a field and Allen–Feldman sums in our DFT code, 6 runs (99 to 102 atoms): 350 to 411 s each on 16 vCPUs (AMD EPYC)."]}